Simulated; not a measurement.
{"formula": "InGaSnO5", "space_group": "P2/m", "property": "Seebeck coefficient against doping and temperature", "of": {"carriers": "holes"}, "method": {"name": "Boltzmann equation at a constant relaxation time, on r²SCAN's bands with spin–orbit coupling", "program": "The DFT code and BoltzTraP2 26.3.1", "known_error": "In our only tests with gaps over 1 eV in r²SCAN, on three oxides and TiCoSb, whose gaps reach 2.2 eV, it fell short of all 14 measured coefficients, typically by a third. Our checks add no k-points between the lines that a note describes, so a value can occasionally be off by several times what they show, above all where many bands cross near an edge, as in a supercell."}, "notes": ["Each mass is that of one parabolic band with as many holes and the same conductivity or Seebeck coefficient.", "The values without an axis are for grains of all orientations side by side. In so low a symmetry the axes are the conductivity's principal ones, which are found anew at each doping and temperature.", "While one sign of carrier conducts, the coefficient depends on how the relaxation time changes with energy, and not on its length. The second set of values has scattering in proportion to the density of states, which in doped crystals missed measurements by more, nearly always falling short, and sometimes had the wrong sign.", "Doping only moves the Fermi level in the static crystal's bands, which is crude at 10²¹ per cm³. Phonon drag and polarons are left out, and whether the crystal can be so doped or so heated isn't calculated.", "The remaining notes are on the crystal's structure and ground state.", "The gap of an oxide of Zn, Cd, In or tetravalent Sn in r²SCAN is often half the real one."], "caution": "Some of these results are doubtful; see the notes after them.", "values": {"net_doping_per_cm3": [1e+18, 1e+19, 1e+20, 1e+21], "seebeck_coefficient_microvolt_per_K": {"300 K": [778, 579, 381, 190], "600 K": [844, 646, 448, 251], "900 K": [872, 674, 476, 277]}, "seebeck_coefficient_with_scattering_by_density_of_states_microvolt_per_K": {"300 K": [768, 570, 373, 190], "600 K": [845, 646, 448, 251], "900 K": [866, 668, 470, 270]}, "seebeck_coefficient_by_axis_microvolt_per_K": {"best conducting": {"300 K": [811, 612, 414, 221], "600 K": [866, 667, 468, 269], "900 K": [882, 684, 485, 285]}, "second": {"300 K": [724, 526, 328, 128], "600 K": [781, 582, 384, 186], "900 K": [827, 629, 431, 235]}, "third": {"300 K": [740, 541, 342, 139], "600 K": [789, 591, 392, 193], "900 K": [844, 646, 448, 254]}}, "conductivity_over_relaxation_time_1e18_per_ohm_m_s": {"300 K": [0.0025, 0.025, 0.24, 2.3], "600 K": [0.0021, 0.021, 0.21, 2.1], "900 K": [0.0019, 0.019, 0.19, 1.9]}, "conductivity_over_relaxation_time_by_axis_1e18_per_ohm_m_s": {"best conducting": {"300 K": [0.0044, 0.044, 0.44, 4.4], "600 K": [0.0047, 0.047, 0.47, 4.8], "900 K": [0.0046, 0.046, 0.46, 4.6]}, "second": {"300 K": [0.002, 0.02, 0.19, 1.5], "600 K": [0.001, 0.01, 0.1, 0.88], "900 K": [0.00071, 0.0071, 0.07, 0.64]}, "third": {"300 K": [0.0011, 0.011, 0.11, 0.87], "600 K": [0.00061, 0.0061, 0.06, 0.53], "900 K": [0.00044, 0.0044, 0.044, 0.41]}}, "fermi_level_below_the_valence_band_top_eV": {"300 K": [-0.18, -0.12, -0.06, 0.01], "600 K": [-0.41, -0.29, -0.17, -0.04], "900 K": [-0.64, -0.47, -0.29, -0.1]}, "conductivity_mass_in_electron_masses": {"300 K": [11, 11, 12, 12], "600 K": [13, 13, 13, 14], "900 K": [15, 15, 15, 15]}, "seebeck_mass_in_electron_masses": {"300 K": [9.0, 9.0, 9.0, 8.8], "600 K": [7.6, 7.6, 7.6, 7.3], "900 K": [6.3, 6.3, 6.3, 6.1]}, "highest_power_factor_over_relaxation_time_1e10_W_per_m_K2_s": {"300 K": 8.1, "600 K": 13, "900 K": 14}, "doping_at_that_power_factor_per_cm3": {"300 K": 1e+21, "600 K": 1e+21, "900 K": 1e+21}, "seebeck_coefficient_at_that_power_factor_microvolt_per_K": {"300 K": 190, "600 K": 251, "900 K": 277}, "gap_of_these_bands_eV": 2.21}, "structure": {"cell": {"a": 10.911, "b": 3.216, "c": 11.845, "beta": 99.16}, "sites": [["In", "2m", 0.3819, 0, 0.3299], ["In", "2n", 0.3031, 0.5, 0.0766], ["Ga", "2m", 0.4008, 0, 0.8483], ["Ga", "2n", 0.0853, 0.5, 0.2645], ["Sn", "1a", 0, 0, 0], ["Sn", "1c", 0, 0, 0.5], ["Sn", "2n", 0.3095, 0.5, 0.5926], ["O", "2m", 0.0482, 0, 0.334], ["O", "2m", 0.1852, 0, 0.0271], ["O", "2m", 0.3012, 0, 0.706], ["O", "2m", 0.3091, 0, 0.4845], ["O", "2m", 0.4273, 0, 0.1503], ["O", "2n", 0.0035, 0.5, 0.1156], ["O", "2n", 0.1156, 0.5, 0.548], ["O", "2n", 0.2538, 0.5, 0.2567], ["O", "2n", 0.3721, 0.5, 0.9164], ["O", "2n", 0.4953, 0.5, 0.636]], "relaxed_in": "r²SCAN", "starting_structure": "a calculated one from the Materials Project"}, "ground_state": {"method": "r²SCAN", "program": "dft", "energy_above_hull_meV_per_atom": 15, "magnetic_order": "none"}, "notes_on_the_results": {"notes": ["The holes are so heavy that they may hop rather than move in bands, which the calculation assumes.", "The bands have a gap of 2.21 eV, against a gap of 2.21 eV without spin–orbit coupling.", "Within 0.3 eV of their top, the valence bands have maxima at Γ (one valley), at a point near k = (0.03, 0.07, −0.03) (2 valleys, 0.02 eV lower), at Γ (one valley, 0.07 eV lower), at Γ (one valley, 0.12 eV lower) and further off at other points. Here k is in the reciprocal axes of the conventional cell. Valleys with a barrier of under 15 meV between them count as one. Where two bands cross, the interpolation can make the crossing look like a valley.", "The sums count the calculated bands' states within 1.2 eV of the band edges, with BoltzTraP2's limit on the Fermi function's argument (fd._FD_XMAX) set to 60. For the second set, our script finds the mean squared velocity at each energy in bins of 0.005 meV, on up to eight randomly shifted k-meshes.", "BoltzTraP2 interpolated the bands from 314 k-points that symmetry leaves distinct, and misses further points near the edges by about 1 meV. The crystal's lattice planes lie up to 11.7 Å apart, so each k-point near a band edge was put on a line of 12 across the zone, at right angles to those planes. As a check, the sums were repeated with lines of half as many, and with a Fourier series that is smoother from one line to the next, each time with other random shifts. That changes the given tables of Seebeck coefficients and conductivities by 5% or less, with a coefficient's size taken as at least 86 μV/K and at most 500.", "The highest power factor is sought among the dopings of 10¹⁷ to 10²¹ per cm³ that give the coefficient the carriers' own sign, and leave the Fermi level within 0.5 eV of the gap. At 300, 600 and 900 K it is still rising at one of those limits."]}, "run_times": {"this_property": ["r²SCAN+SOC single point with band energies, 5 runs (32 atoms, 24 k-points): from 35 s (bands at 35 k-points) to 9.0 min (bands at 103 k-points) on 16 vCPUs, summing to 16 min.", "BoltzTraP2, band interpolation and Boltzmann transport, 3 runs (32 atoms, 23 bands): from 15 s (224 irreducible k-points) to 16 s (314 irreducible k-points) on 4 vCPUs (Intel Xeon), summing to 46 s.", "BoltzTraP2, band interpolation and search for valleys (32 atoms, 23 bands, 113 irreducible k-points): 2 s on 4 vCPUs (Intel Xeon).", "Together these used 4.4 vCPU-hours."]}}